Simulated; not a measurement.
{"material": "amorphous C₅₁H₂₉Si₁₅O₅ at 2.197 g/cm³", "nominal_atomic_percent": {"C": 51.0, "H": 29.0, "O": 5.0, "Si": 15.0}, "how_its_cells_were_made": "Learned potentials (NEPs) cooled 6 melts of about 124 atoms (starting temperature 3800 to 4000 K) at 8.3 to 35 K/ps, at the stated density. Of several coolings of each, the amorphous one of lowest energy was annealed by the learned potential PET-MAD. The amorphous ones were 6 from NEP89. VASP, in r²SCAN+rVV10 without spin, then relaxed each glass's atoms at 0 K. Springs hindered gas molecules from forming while it was hot, and O from bonding to C or H. The density is an input. So fast a quench leaves far more dangling bonds than a real film has, and the composition may really crystallise or unmix.", "cell": "Number 6 of 6. One cell's values scatter about the glass's.", "atoms_in_the_cell": {"C": 63, "H": 36, "O": 6, "Si": 19}, "structure": {"method": "A learned potential's quench, last relaxed in r²SCAN+rVV10 by our DFT code.", "cubic_cell_side_angstrom": 10.245, "positions_angstrom": {"C": [[3.3, 7.75, 7.07], [1.74, 8.23, 4.93], [0.65, 0.33, 7.06], [5.92, 5.8, 6.74], [9.66, 6.89, 4.09], [2.25, 1.7, 6.0], [6.22, 5.57, 9.71], [10.2, 8.12, 3.31], [6.14, 4.5, 3.3], [8.69, 7.34, 5.18], [8.56, 0.05, 6.45], [3.79, 8.65, 6.12], [6.98, 3.24, 3.0], [7.17, 2.42, 9.69], [3.55, 4.67, 8.31], [2.91, 8.91, 5.1], [0.82, 1.38, 5.96], [1.71, 10.0, 3.37], [3.81, 2.75, 0.79], [5.93, 2.98, 10.0], [4.86, 2.05, 0.01], [2.1, 9.74, 1.94], [6.14, 4.62, 5.84], [0.58, 6.13, 4.85], [8.92, 5.88, 3.16], [0.1, 3.26, 7.52], [6.59, 6.92, 6.38], [2.94, 0.39, 1.15], [3.12, 0.9, 5.39], [4.04, 7.67, 8.33], [4.28, 5.57, 4.53], [2.66, 1.89, 1.22], [6.23, 9.48, 6.6], [9.61, 4.0, 4.77], [1.25, 8.53, 9.66], [5.21, 1.79, 6.21], [8.47, 8.94, 9.79], [6.56, 1.67, 6.45], [3.79, 10.03, 0.25], [4.88, 9.63, 6.25], [6.84, 8.2, 7.19], [4.9, 0.67, 10.0], [4.44, 0.7, 5.96], [7.08, 0.36, 6.52], [0.98, 8.77, 3.86], [6.16, 0.16, 9.55], [8.99, 2.83, 5.46], [2.18, 6.9, 6.82], [9.48, 0.82, 7.36], [10.14, 1.04, 0.3], [1.45, 7.07, 5.64], [9.32, 4.38, 3.32], [8.39, 3.49, 2.41], [5.64, 4.32, 10.19], [0.13, 4.85, 5.49], [0.37, 4.66, 6.95], [7.44, 6.81, 5.2], [7.24, 1.08, 9.47], [2.95, 10.15, 4.28], [9.71, 8.48, 1.96], [3.73, 6.44, 0.64], [5.52, 4.75, 4.63], [9.9, 2.21, 6.56]], "H": [[7.24, 5.61, 9.31], [7.04, 2.62, 3.89], [9.59, 3.34, 8.31], [0.04, 4.38, 2.83], [4.34, 3.13, 1.68], [1.06, 0.61, 3.43], [7.82, 3.9, 7.67], [6.42, 2.65, 2.28], [8.87, 0.21, 5.4], [2.43, 6.85, 3.06], [5.25, 8.76, 3.07], [2.57, 8.74, 1.95], [8.73, 2.06, 4.74], [3.89, 3.77, 7.79], [2.62, 2.6, 3.96], [1.0, 2.89, 7.98], [9.6, 7.55, 1.41], [4.76, 2.77, 6.07], [4.75, 8.49, 8.24], [8.05, 3.06, 9.63], [0.79, 9.53, 6.75], [8.23, 4.09, 1.5], [9.87, 5.34, 7.4], [2.61, 2.27, 6.85], [0.51, 0.98, 5.0], [1.26, 5.83, 4.04], [9.7, 7.92, 7.68], [1.37, 9.22, 8.82], [1.36, 0.54, 7.86], [4.39, 6.45, 3.88], [5.41, 4.64, 2.5], [3.94, 5.93, 5.49], [9.17, 6.09, 2.12], [3.51, 4.94, 4.1], [2.09, 1.99, 8.97], [3.85, 10.22, 3.66]], "O": [[8.29, 0.59, 2.22], [0.42, 2.23, 2.75], [1.07, 6.11, 1.06], [2.3, 4.39, 2.41], [9.56, 6.17, 9.55], [0.66, 3.74, 0.05]], "Si": [[8.6, 8.44, 6.62], [6.34, 8.04, 2.36], [3.16, 8.11, 9.94], [5.62, 7.03, 0.44], [1.89, 5.4, 7.85], [9.8, 7.79, 9.34], [8.12, 9.31, 1.53], [7.4, 3.33, 6.37], [4.93, 5.96, 8.24], [2.48, 5.96, 1.9], [6.67, 8.65, 9.19], [1.3, 2.19, 10.2], [7.12, 6.16, 3.48], [9.29, 1.87, 1.86], [8.93, 0.49, 9.2], [0.61, 9.57, 0.88], [0.74, 5.35, 9.9], [3.85, 4.5, 10.16], [1.97, 2.79, 2.68]]}}, "density": {"method": "It's an input.", "g_per_cm3": 2.2}, "pressure": {"method": "The static pressure at that density, in r²SCAN+rVV10 by our DFT code.", "known_error": "It was within 1.5 GPa of VASP's in 19 films. It depends on the quench, and isn't a prediction of a deposited film's stress.", "gpa": 3.3}, "thermal_conductivity": {"method": "Calculated by the harmonic theory of Allen and Feldman, in r²SCAN+rVV10 without spin, by our plane-wave PAW DFT code. That relaxed the cell's atoms again at its volume, to 0.003 eV/Å, and found its force constants by perturbation theory, at 500 eV and the k-point (¼, ¼, ¼). They were interpolated to 4×4×4 wavevectors, with the long-ranged forces of the Born charges. A mode's diffusivity sums its couplings to the others by the heat flux, and we gave that sum's delta function a Gaussian's standard deviation of 2.2 meV, which is four spacings of the lower half of the modes. The modes have Bose–Einstein statistics, and the structure is frozen at every temperature. Anharmonicity, the long free paths of sound waves, any electrons' heat and a film's interfaces are left out.", "known_error": "It failed its check, and can read far too low. For 17 films of silicon nitride, silicon and carbon at room temperature, it gave a median 0.7 of the measured value, and 0.4 to 1.0 for eight in ten. It told them apart no better than one constant does. Hydrogenated silicon came out at a third of the measured value, and a bulk diamond-like carbon at under a tenth. Three carbon films read 0.8 to 1.5 at room temperature, and 0.4 to 0.9 at 100 K.", "cautions": ["Some of these results are doubtful; see the notes after them."], "at_300_k_w_per_m_k": 0.918, "along_x_y_and_z_at_300_k_w_per_m_k": [1.04, 1.06, 0.657], "by_temperature_w_per_m_k": {"100 K": 0.378, "150 K": 0.574, "200 K": 0.723, "250 K": 0.834, "300 K": 0.918, "400 K": 1.03, "500 K": 1.1, "600 K": 1.15}, "notes_on_the_results": {"cautions": ["In this cell, halving or doubling the Gaussian changes the value at 100 K by 14%."]}}, "dielectric_response": {"method": "Perturbation theory in r²SCAN+rVV10 by our DFT code, on a shifted 2×2×2 mesh, with the ions' part from the harmonic modes at Γ. One soft mode can dominate that part in a cell.", "known_error": "These weren't checked against measurements, and defect levels in a quenched cell's gap can inflate them. In 16 cells the electronic constant was a median 7% above that of a method in VASP, and the static one 11%.", "electronic_dielectric_constant": 6.64, "static_dielectric_constant": 8.54, "mean_born_charges_e": {"C": -0.47, "H": -0.07, "O": -2.25, "Si": 2.41}}, "run_times": ["r²SCAN+rVV10 relaxation, perturbation theory with a field and Allen–Feldman sums in our DFT code (124 atoms): 729 s on 16 vCPUs (AMD EPYC)."]}